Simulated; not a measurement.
{"material": "amorphous SiO₂/largely crystalline HfO₂ with an oxide layer of 75% Th and 25% Ba", "family": "dipole layers between amorphous silica and largely crystalline hafnia", "design": {"dopant": "Th", "codopant": "Ba", "share": 25}, "added_cations_1e14_per_cm2": {"Ba": 1.81, "Th": 5.44}, "method": "Learned potentials made this structure. NEP89 quenched the two films, and PET-MAD relaxed them, and then, with every mass set to 25 u, melted the middle of the stack at 5000 K, held it at 3200 K for 4.5 ps, cooled it to 1400 K in 9 ps and then to 100 K, and relaxed it. r²SCAN at 500 eV (PAW, Γ point, dipole correction) then relaxed it for up to 12 steps, towards 0.12 eV/Å. Atoms tagged 0 stayed where the potentials put them, and those tagged 2 moved as one body. The undoped stacks' and crystalline oxides' values were calculated beforehand in the DFT code, with the same PAW files. A threshold shift is the vacuum step of a blank, which is the same stack with a layer of HfO₂, less this stack's.", "check_against_measurements": "This method missed its check: for six elements, differences between mean shifts were 0.32 V off, where 0.25 was allowed and predicting no change gives 0.44. That supports a large change's direction, and not its size. The other quantities are unchecked. No measured shift was compared for Ba. No measured shift was compared for Th.", "limits": "There is no silicon channel, gate metal or fixed charge, and the layer was put at the interface by hand. The potentials have no explicit long-range electrostatics. PET-MAD's energies favour large dipoles more than r²SCAN's do, so it probably exaggerates differences between layers. The slab's free faces can set its gap. The melt's height is fixed by an assumed volume for each oxide, which the added thickness mostly repeats.", "note": "This is one small glass. Its step scatters from glass to glass by 0.6 to 1.2 V, depending on the layer, so only the mean of many is a prediction. A state's shares are as the DFT code divides it among the atoms, and another division would give other shares.", "zero_of_the_shifts": "The blank only adds HfO₂ to HfO₂, which should shift nothing, yet its vacuum step lies 0.26 ± 0.05 V from that of the stack with no layer, for an unknown cause. So the zero of these shifts is unsure by about that much, and those from the blank were mostly more negative than the measured ones.", "threshold_shift_of_all_cells_V": {"mean": -0.793, "standard_error": 0.072, "cells": 128, "mean_from_the_stack_with_no_layer": -0.529}, "r2SCAN": {"vacuum_step_hafnia_less_silica_eV": -1.692, "slab_gap_eV": 3.269, "highest_filled_state_shares": {"Si": 0.01, "O": 0.94, "Hf": 0.0, "Ba": 0.01, "Th": 0.04}, "lowest_empty_state_shares": {"Si": 0.0, "O": 0.39, "Hf": 0.59, "Ba": 0.02, "Th": 0.0}, "threshold_shift_V": 0.148, "largest_force_left_eV_per_angstrom": 0.326, "dopants": {"Ba": {"effective_coordination_number": 6.08, "oxygen_bond_angstrom": 2.734, "share_of_its_oxygens_on_Si": 0.31, "share_of_its_oxygens_on_Hf": 0.62}, "Th": {"effective_coordination_number": 5.67, "oxygen_bond_angstrom": 2.333, "share_of_its_oxygens_on_Si": 0.48, "share_of_its_oxygens_on_Hf": 0.35}}, "Si_O_Si_bridges": 41, "oxygens_on_one_Si": 14, "O_O_bonds": 0}, "structure_from_the_learned_potentials": {"cell_angstrom": [10.5, 10.5, 29.0], "elements": "Si O Si Si Si O O O O Si O O Si O O O O O Si O O Si O O Si Si O Si O Si O O O O Si O O Si O Si O O O Si Si O Si Si Si O Si O O O Si O O O O O O O O Si O O O O O Si O O Hf O Hf O O O O O O Hf O O O Hf Hf O Hf O O Hf Hf Hf O O Hf O Hf O O Hf Hf Hf O Hf O O O Hf O O Hf Hf Hf O O O O O O Hf O O Hf O O O O O O O O O O Hf O O Hf Hf O O O O O O O O O O Ba O Th O O O Th Th Ba Th O Th O O Th O", "tags": "0000100111000100000111001101100111011011100001101100001110011011110010002212121222122121222221112111211221222211221221211221112222211111121111111111111111111111111111", "positions_angstrom": [[8.664, 9.329, 6.009], [10.185, 8.838, 5.948], [7.684, 6.596, 5.862], [7.259, 2.282, 8.288], [7.208, 6.183, 10.761], [2.057, 10.131, 5.93], [5.978, 1.662, 7.494], [4.079, 8.141, 16.494], [3.472, 8.191, 11.801], [2.919, 2.481, 8.787], [9.453, 3.037, 5.015], [3.985, 9.291, 7.405], [4.941, 5.082, 6.035], [9.748, 9.543, 9.634], [10.035, 4.465, 7.264], [1.264, 8.725, 7.994], [8.048, 9.364, 7.529], [1.68, 3.224, 8.061], [7.469, 8.053, 8.328], [8.802, 0.408, 11.692], [3.556, 7.367, 9.297], [0.506, 6.563, 13.531], [6.226, 5.941, 5.519], [8.746, 0.332, 5.398], [5.41, 4.49, 8.975], [2.742, 7.153, 10.708], [8.416, 2.32, 7.172], [9.115, 0.524, 10.129], [4.238, 3.362, 9.148], [5.539, 1.998, 5.948], [4.389, 0.881, 5.678], [8.437, 5.12, 10.564], [1.226, 7.715, 10.374], [7.826, 1.211, 9.395], [3.386, 0.126, 6.719], [2.418, 2.231, 10.327], [0.403, 5.033, 9.657], [2.026, 5.938, 5.882], [7.659, 7.596, 9.934], [4.524, 9.471, 11.599], [6.821, 3.698, 8.839], [6.88, 1.986, 5.026], [7.811, 8.13, 5.261], [4.512, 8.522, 8.706], [0.859, 4.606, 8.178], [10.402, 1.513, 9.907], [1.274, 1.14, 10.7], [1.22, 8.806, 6.372], [9.987, 4.991, 11.019], [5.809, 5.552, 10.128], [9.922, 4.499, 5.635], [8.8, 5.603, 5.24], [1.813, 5.718, 7.483], [5.887, 7.891, 8.188], [5.522, 7.437, 16.607], [10.422, 3.635, 11.778], [2.374, 6.065, 17.387], [4.932, 5.23, 7.639], [3.539, 5.602, 5.417], [1.73, 10.187, 10.159], [3.69, 0.231, 12.278], [0.9, 5.006, 5.119], [4.804, 9.535, 9.98], [0.805, 9.013, 9.512], [6.959, 6.343, 12.347], [1.771, 5.578, 13.832], [4.967, 3.49, 5.724], [1.839, 7.519, 5.629], [5.906, 2.917, 15.326], [8.409, 1.913, 5.601], [7.998, 6.759, 7.476], [3.024, 1.074, 7.963], [6.199, 5.3, 22.459], [7.311, 3.55, 22.169], [4.616, 10.336, 19.86], [10.032, 0.047, 21.971], [1.206, 0.628, 18.002], [7.642, 1.801, 23.983], [10.009, 6.324, 14.783], [4.833, 1.797, 23.935], [10.031, 3.543, 21.967], [3.535, 0.047, 23.558], [3.386, 0.95, 15.246], [2.063, 0.046, 22.166], [7.312, 0.052, 22.169], [2.304, 8.035, 17.46], [0.947, 1.797, 22.448], [6.023, 5.429, 20.379], [0.949, 8.797, 22.45], [2.391, 8.798, 23.98], [2.39, 1.8, 23.974], [8.787, 3.547, 23.556], [0.949, 5.296, 22.449], [9.866, 3.383, 19.896], [9.238, 9.067, 15.628], [8.892, 1.719, 19.491], [6.2, 8.801, 22.457], [8.48, 3.895, 14.304], [10.102, 6.962, 19.837], [0.24, 7.494, 17.964], [4.783, 0.05, 21.975], [4.587, 6.988, 19.888], [2.099, 4.486, 18.489], [8.786, 0.049, 23.558], [7.644, 5.298, 23.985], [2.859, 1.531, 17.159], [10.085, 1.798, 23.927], [4.833, 5.299, 23.933], [2.061, 7.047, 22.167], [6.197, 1.8, 22.458], [5.72, 6.286, 15.481], [3.595, 5.241, 19.757], [3.536, 7.046, 23.559], [3.533, 3.547, 23.558], [10.331, 0.232, 19.638], [10.03, 7.046, 21.967], [4.833, 8.797, 23.93], [9.278, 9.943, 18.053], [2.39, 5.297, 23.979], [3.318, 8.51, 19.26], [5.626, 1.638, 20.269], [8.789, 7.048, 23.558], [7.643, 8.804, 23.984], [0.825, 1.903, 20.36], [4.99, 3.567, 19.811], [0.876, 5.298, 20.234], [4.782, 7.048, 21.974], [10.085, 5.295, 23.924], [4.782, 3.547, 21.975], [2.062, 3.549, 22.162], [10.085, 8.792, 23.926], [0.892, 8.121, 13.357], [0.441, 8.829, 20.318], [5.777, 8.814, 20.261], [4.41, 0.472, 18.022], [8.765, 7.894, 17.112], [8.292, 7.45, 19.117], [7.311, 7.051, 22.174], [10.355, 0.057, 16.367], [7.347, 5.539, 18.666], [7.415, 0.954, 14.077], [1.614, 9.357, 16.096], [8.38, 5.835, 16.978], [8.782, 5.094, 19.962], [1.172, 1.212, 12.294], [3.421, 2.856, 18.788], [5.587, 6.693, 18.129], [10.261, 6.186, 12.101], [2.727, 5.641, 11.224], [0.143, 0.266, 14.352], [7.186, 1.479, 17.293], [5.807, 9.534, 12.557], [9.46, 1.954, 13.386], [6.813, 8.41, 16.634], [0.851, 3.104, 14.208], [4.572, 3.379, 13.019], [6.384, 4.698, 14.159], [2.041, 9.913, 13.786], [8.176, 8.764, 13.202], [10.381, 4.272, 15.801], [6.43, 3.74, 18.44], [5.293, 1.284, 13.843], [0.104, 3.99, 18.153], [2.074, 3.322, 16.729], [2.317, 3.843, 12.571], [9.584, 1.92, 16.113]]}, "structure_after_r2SCAN": {"cell_angstrom": [10.5, 10.5, 29.0], "elements": "Si O Si Si Si O O O O Si O O Si O O O O O Si O O Si O O Si Si O Si O Si O O O O Si O O Si O Si O O O Si Si O Si Si Si O Si O O O Si O O O O O O O O Si O O O O O Si O O Hf O Hf O O O O O O Hf O O O Hf Hf O Hf O O Hf Hf Hf O O Hf O Hf O O Hf Hf Hf O Hf O O O Hf O O Hf Hf Hf O O O O O O Hf O O Hf O O O O O O O O O O Hf O O Hf Hf O O O O O O O O O O Ba O Th O O O Th Th Ba Th O Th O O Th O", "tags": "0000100111000100000111001101100111011011100001101100001110011011110010002212121222122121222221112111211221222211221221211221112222211111121111111111111111111111111111", "positions_angstrom": [[8.664, 9.329, 6.009], [10.185, 8.838, 5.948], [7.684, 6.596, 5.862], [7.259, 2.282, 8.288], [7.176, 6.188, 10.748], [2.057, 10.131, 5.93], [5.978, 1.662, 7.494], [3.903, 8.352, 16.192], [3.346, 8.339, 11.802], [2.935, 2.492, 8.768], [9.453, 3.037, 5.015], [3.985, 9.291, 7.405], [4.941, 5.082, 6.035], [9.735, 9.561, 9.487], [10.035, 4.465, 7.264], [1.264, 8.725, 7.994], [8.048, 9.364, 7.529], [1.68, 3.224, 8.061], [7.469, 8.053, 8.328], [8.885, 0.322, 11.574], [3.533, 7.399, 9.347], [0.187, 6.734, 13.498], [6.226, 5.941, 5.519], [8.746, 0.332, 5.398], [5.416, 4.491, 8.965], [2.674, 7.237, 10.743], [8.416, 2.32, 7.172], [9.13, 0.512, 10.023], [4.258, 3.352, 9.127], [5.539, 1.998, 5.948], [4.389, 0.881, 5.678], [8.384, 5.105, 10.504], [1.155, 7.752, 10.378], [7.8, 1.208, 9.386], [3.386, 0.126, 6.719], [2.414, 2.276, 10.296], [0.383, 5.136, 9.62], [2.026, 5.938, 5.882], [7.654, 7.606, 9.937], [4.44, 9.574, 11.56], [6.827, 3.702, 8.83], [6.88, 1.986, 5.026], [7.811, 8.13, 5.261], [4.512, 8.522, 8.706], [0.859, 4.606, 8.178], [10.38, 1.559, 9.822], [1.257, 1.197, 10.621], [1.22, 8.806, 6.372], [9.939, 5.088, 10.96], [5.781, 5.563, 10.112], [9.922, 4.499, 5.635], [8.8, 5.603, 5.24], [1.813, 5.718, 7.483], [5.887, 7.891, 8.188], [5.221, 7.404, 16.235], [10.462, 3.76, 11.708], [2.436, 6.342, 17.396], [4.932, 5.23, 7.639], [3.539, 5.602, 5.417], [1.689, 10.221, 10.13], [3.638, 0.394, 12.123], [0.9, 5.006, 5.119], [4.811, 9.556, 9.964], [0.78, 9.034, 9.482], [6.917, 6.372, 12.322], [1.235, 5.604, 13.988], [4.967, 3.49, 5.724], [1.839, 7.519, 5.629], [5.862, 2.9, 15.303], [8.409, 1.913, 5.601], [7.998, 6.759, 7.476], [3.024, 1.074, 7.963], [5.999, 5.523, 22.17], [7.111, 3.773, 21.88], [4.414, 10.505, 19.593], [9.832, 0.271, 21.682], [1.135, 0.817, 17.756], [7.441, 2.024, 23.694], [9.573, 6.772, 14.718], [4.632, 2.021, 23.646], [9.831, 3.766, 21.678], [3.335, 0.27, 23.269], [3.149, 1.099, 15.052], [1.862, 0.27, 21.877], [7.112, 0.275, 21.881], [2.162, 8.27, 17.262], [0.747, 2.02, 22.159], [5.852, 5.662, 20.084], [0.749, 9.02, 22.162], [2.19, 9.022, 23.692], [2.19, 2.023, 23.685], [8.587, 3.771, 23.267], [0.749, 5.519, 22.16], [9.662, 3.622, 19.638], [8.874, 9.367, 15.467], [8.698, 1.959, 19.346], [6.0, 9.025, 22.168], [8.51, 4.012, 14.037], [9.869, 7.178, 19.46], [0.073, 7.556, 17.576], [4.583, 0.273, 21.686], [4.352, 7.143, 19.596], [1.963, 4.697, 18.322], [8.586, 0.273, 23.269], [7.443, 5.522, 23.696], [2.736, 1.776, 16.942], [9.884, 2.022, 23.639], [4.633, 5.522, 23.645], [1.861, 7.27, 21.878], [5.996, 2.024, 22.17], [5.073, 6.104, 15.294], [3.411, 5.382, 19.667], [3.335, 7.27, 23.27], [3.333, 3.77, 23.269], [10.198, 0.472, 19.396], [9.83, 7.27, 21.678], [4.633, 9.02, 23.642], [9.146, 10.296, 17.896], [2.19, 5.52, 23.691], [3.146, 8.781, 19.04], [5.47, 1.839, 20.025], [8.589, 7.271, 23.27], [7.443, 9.027, 23.696], [0.669, 2.184, 20.08], [4.828, 3.744, 19.572], [0.668, 5.562, 19.958], [4.582, 7.271, 21.686], [9.885, 5.519, 23.635], [4.582, 3.771, 21.687], [1.862, 3.772, 21.874], [9.885, 9.016, 23.638], [0.762, 8.197, 13.233], [0.249, 9.017, 19.999], [5.601, 9.009, 19.983], [4.302, 0.688, 17.766], [8.68, 7.68, 16.422], [8.142, 7.544, 18.458], [7.111, 7.274, 21.886], [10.171, 0.206, 16.172], [7.111, 5.697, 18.323], [7.309, 1.247, 13.597], [1.358, 9.448, 15.876], [8.029, 5.576, 16.527], [8.573, 5.337, 19.64], [1.128, 1.299, 12.2], [3.243, 3.038, 18.608], [5.357, 6.868, 17.842], [10.022, 6.302, 12.057], [2.642, 5.766, 11.372], [-0.022, 0.343, 14.165], [7.064, 1.558, 17.292], [5.656, 9.562, 12.594], [9.382, 2.025, 13.146], [6.668, 8.081, 15.958], [0.806, 3.06, 14.12], [4.518, 3.489, 13.025], [6.364, 4.739, 14.171], [1.92, 10.006, 13.64], [8.017, 8.837, 13.0], [10.206, 4.29, 15.624], [6.237, 3.883, 18.2], [5.179, 1.399, 13.759], [-0.027, 4.191, 17.923], [1.983, 3.593, 16.537], [2.211, 3.922, 12.646], [9.434, 2.092, 15.932]]}, "run_times": ["melt and quench of 2 cells with the learned potential PET-MAD, 64 runs (166 atoms): 2,287 to 4,981 s each on 4 vCPUs (AMD EPYC, Intel Xeon).", "r²SCAN relaxation, 128 runs (166 atoms): 161 to 1,592 s each on 16 vCPUs (AMD EPYC, Intel Xeon).", "HSE06 single point, 4 runs (166 atoms): 442 to 631 s each on 16 vCPUs (AMD EPYC)."]}